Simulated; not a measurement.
{"formula": "MoAl3", "space_group": "C2/m", "property": "Seebeck coefficient against doping and temperature", "of": {"carriers": "holes"}, "method": {"name": "Boltzmann equation at a constant relaxation time, on r²SCAN's bands with spin–orbit coupling", "program": "Our DFT code and BoltzTraP2 26.3.1", "known_error": "In our tests on six undoped semimetals at 300 K, it had the wrong sign in four, and missed the measured coefficients by 9 to 177 μV/K. In our tests on 18 doped crystals with gaps under 1 eV in r²SCAN, it missed 76 measured coefficients by 24 μV/K in the median, and nine in ten by under 100. Our checks add no k-points between the lines that a note describes, so a value can occasionally be off by several times what they show, above all where many bands cross near an edge, as in a supercell."}, "notes": ["In an intermetallic compound of a transition metal, HSE06 can make the gap far too wide.", "Each mass is that of one parabolic band with as many holes and the same conductivity or Seebeck coefficient. Those are of the holes alone, and count the undoped crystal's own among them.", "The values without an axis are for grains of all orientations side by side. In so low a symmetry the axes are the conductivity's principal ones, which are found anew at each doping and temperature.", "While one sign of carrier conducts, the coefficient depends on how the relaxation time changes with energy, and not on its length. The second set of values has scattering in proportion to the density of states, which in doped crystals missed measurements by more, nearly always falling short, and sometimes had the wrong sign. Among undoped semimetals it had the measured sign in CoSi, NbP, NbAs and TaAs, but on r²SCAN's bands not in Fe₂VAl.", "Doping only moves the Fermi level in the static crystal's bands, which is crude at 10²¹ per cm³. Phonon drag and polarons are left out, and whether the crystal can be so doped or so heated isn't calculated.", "The remaining notes are on the crystal's structure and ground state.", "A measured crystal that otherwise matches it is reported with a distortion to a lower symmetry, which the calculated one lacks."], "caution": "Some of these results are doubtful; see the notes after them.", "structure": {"cell": {"a": 16.374, "b": 3.585, "c": 8.345, "beta": 102.07}, "sites": [["Mo", "4i", 0.0734, 0, 0.1788], ["Mo", "4i", 0.3048, 0, 0.272], ["Al", "4i", 0.0655, 0, 0.6776], ["Al", "4i", 0.1875, 0, 0.9698], ["Al", "4i", 0.1889, 0, 0.4799], ["Al", "4i", 0.3124, 0, 0.7795], ["Al", "4i", 0.4343, 0, 0.5798], ["Al", "4i", 0.4401, 0, 0.0842]], "relaxed_in": "r²SCAN", "starting_structure": "a measured one from the Crystallography Open Database"}, "values": {"net_doping_per_cm3": [1e+18, 1e+19, 1e+20, 1e+21], "seebeck_coefficient_microvolt_per_K": {"300 K": [-16, -2, 80, 42], "600 K": [-47, -41, 15, 69], "900 K": [-81, -79, -50, 69]}, "seebeck_coefficient_with_scattering_by_density_of_states_microvolt_per_K": {"300 K": [-77, -81, -73, -3], "600 K": [-68, -70, -86, -42], "900 K": [-59, -60, -71, -81]}, "seebeck_coefficient_by_axis_microvolt_per_K": {"best conducting": {"300 K": [-53, -44, 75, 45], "600 K": [-69, -64, -4, 91], "900 K": [-99, -95, -57, 112]}, "second": {"300 K": [-38, -28, 136, 53], "600 K": [-83, -81, -69, 64], "900 K": [-117, -118, -127, 57]}, "third": {"300 K": [142, 150, 16, -9], "600 K": [90, 100, 150, 2], "900 K": [27, 32, 78, -23]}}, "conductivity_over_relaxation_time_1e18_per_ohm_m_s": {"300 K": [3.6, 3.6, 4.5, 17], "600 K": [6.7, 6.6, 6.3, 14], "900 K": [11, 11, 9.8, 13]}, "conductivity_over_relaxation_time_by_axis_1e18_per_ohm_m_s": {"best conducting": {"300 K": [5.1, 4.9, 5.0, 23], "600 K": [9.3, 9.1, 8.1, 20], "900 K": [14, 14, 12, 18]}, "second": {"300 K": [3.9, 3.8, 4.8, 22], "600 K": [7.3, 7.1, 5.9, 18], "900 K": [12, 12, 10, 16]}, "third": {"300 K": [1.8, 2.0, 3.8, 5.4], "600 K": [3.5, 3.5, 4.8, 5.1], "900 K": [6.2, 6.2, 6.7, 6.1]}}, "undoped_seebeck_coefficient_microvolt_per_K": {"300 K": -17, "600 K": -47, "900 K": -82}, "undoped_seebeck_coefficient_with_scattering_by_density_of_states_microvolt_per_K": {"300 K": -76, "600 K": -68, "900 K": -59}, "undoped_seebeck_coefficient_by_axis_microvolt_per_K": {"best conducting": {"300 K": -54, "600 K": -69, "900 K": -99}, "second": {"300 K": -40, "600 K": -83, "900 K": -117}, "third": {"300 K": 140, "600 K": 89, "900 K": 26}}, "undoped_conductivity_over_relaxation_time_1e18_per_ohm_m_s": {"300 K": 3.6, "600 K": 6.7, "900 K": 11}, "undoped_conductivity_over_relaxation_time_by_axis_1e18_per_ohm_m_s": {"best conducting": {"300 K": 5.2, "600 K": 9.3, "900 K": 14}, "second": {"300 K": 3.9, "600 K": 7.3, "900 K": 12}, "third": {"300 K": 1.8, "600 K": 3.5, "900 K": 6.2}}, "undoped_carriers_of_each_sign_per_cm3": {"300 K": 2.6e+19, "600 K": 6.8e+19, "900 K": 1.4e+20}, "fermi_level_below_the_valence_band_top_eV": {"300 K": [0.0, 0.01, 0.05, 0.17], "600 K": [-0.03, -0.03, 0.01, 0.16], "900 K": [-0.06, -0.05, -0.03, 0.13]}, "conductivity_mass_in_electron_masses": {"300 K": [0.73, 0.74, 0.84, 1.7], "600 K": [1.2, 1.2, 1.3, 2.0], "900 K": [1.7, 1.8, 1.8, 2.4]}, "seebeck_mass_in_electron_masses": {"300 K": [1.2, 1.2, 1.4, 1.4], "600 K": [1.5, 1.5, 1.5, 1.4], "900 K": [1.5, 1.5, 1.5, 1.4]}, "highest_power_factor_over_relaxation_time_1e10_W_per_m_K2_s": {"300 K": 6.3, "600 K": 7.9, "900 K": 6.3}, "doping_at_that_power_factor_per_cm3": {"300 K": 3e+20, "600 K": 7e+20, "900 K": 1e+21}, "seebeck_coefficient_at_that_power_factor_microvolt_per_K": {"300 K": 85, "600 K": 82, "900 K": 69}, "overlap_of_these_bands_eV": 0.07}, "ground_state": {"method": "r²SCAN", "program": "our DFT code", "energy_above_hull_meV_per_atom": 0, "magnetic_order": "none"}, "notes_on_the_results": {"notes": ["The undoped crystal's own electrons and holes change the coefficient by 10 μV/K or more up to 10²⁰ per cm³ at 300 K, up to 10²¹ at 600 K and up to 10²¹ at 900 K, and the second set's often at heavier doping and lower temperature too. Those values, of which some even have their sign reversed, hang on the overlap, and on giving electrons and holes the same relaxation time. HSE06 gives these bands a gap of 0.08 eV.", "The bands have an overlap of 0.07 eV, against an overlap of 0.07 eV without spin–orbit coupling. A narrow gap or an overlap can change much with the method, and these results with it.", "Within 0.3 eV of their top, the valence bands have maxima at a point near k = (0, 0.39, 0.5) (2 valleys). Here k is in the reciprocal axes of the conventional cell. Valleys with a barrier of under 15 meV between them count as one. Where two bands cross, the interpolation can make the crossing look like a valley.", "The sums count the calculated bands' states within 1.2 eV of the band edges, with BoltzTraP2's limit on the Fermi function's argument (fd._FD_XMAX) set to 60. For the second set, our script finds the mean squared velocity at each energy in bins of 0.005 meV, on up to eight randomly shifted k-meshes.", "BoltzTraP2 interpolated the bands from 1,760 k-points that symmetry leaves distinct, and misses further points near the edges by about 1 meV. The crystal's lattice planes lie up to 8.2 Å apart, so each k-point near a band edge was put on a line of 16 across the zone, at right angles to those planes. As a check, the sums were repeated with lines of half as many, and with a Fourier series that is smoother from one line to the next, and on a coarser mesh of the interpolated bands, each time with other random shifts. That changes the given tables of Seebeck coefficients and conductivities by 2% or less, with a coefficient's size taken as at least 86 μV/K and at most 500.", "If the real crystal has a gap, even HSE06 may leave it too narrow or closed, since the structure was relaxed without one, which can move the bonds that set it.", "The undoped values hang on the overlap, and the coefficient above all on the assumption that electrons and holes have the same relaxation time.", "The highest power factor is sought among the dopings of 10¹⁷ to 10²¹ per cm³ that give the coefficient the carriers' own sign, and leave the Fermi level within 0.5 eV of the overlap. At 900 K it is still rising at one of those limits. At 300, 600 and 900 K its coefficient is under 100 μV/K in size, so the carriers' own conduction of heat would leave a poor thermoelectric.", "The remaining notes are on the crystal's structure and ground state.", "The crystal's relaxation began in space group Cm with 16 atoms in the primitive cell, and ended within 0.03 Å of the higher symmetry of space group C2/m.", "An estimate puts this formula's other structure higher. It rests on a stored DFT result in VASP's r²SCAN, shifted by a fit to the scale of our DFT code's r²SCAN. Only the shift depends on a structure that a learned potential relaxed.", "The ground state's bands, in r²SCAN, touch or overlap only slightly, and that functional can close a real gap."]}, "run_times": {"this_property": ["Our DFT code, r²SCAN+SOC single point with band energies, 10 runs (16 atoms, 240 k-points): from 59 s (bands at 66 k-points) to 12 min (bands at 213 k-points) on 16 vCPUs, summing to 53 min.", "BoltzTraP2, band interpolation and Boltzmann transport (16 atoms, 11 bands, 1,760 irreducible k-points): 2.1 min on 16 vCPUs (Intel Xeon).", "BoltzTraP2, band interpolation and Boltzmann transport, 3 runs (16 atoms, 11 bands): from 36 s (1,760 irreducible k-points) to 75 s (1,412 irreducible k-points) on 4 vCPUs (AMD EPYC), summing to 3.0 min.", "BoltzTraP2, band interpolation and search for valleys (16 atoms, 11 bands, 485 irreducible k-points): 15 s on 4 vCPUs (AMD EPYC).", "Together these used 15 vCPU-hours."]}}